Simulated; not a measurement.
{"formula": "C8H21Cl2NOPdS2", "space_group": "P-1", "property": "electric field gradients and quadrupole couplings", "method": {"name": "r²SCAN+rVV10", "program": "dft", "known_error": "In our tests on 74 crystals, 83 quadrupole couplings of various elements lay typically 10% from the measured ones, and within 25% four times in five, though small ones can be far off."}, "notes": ["The gradients are for atoms at rest. Vzz is the tensor's principal value of largest size. A coupling is the size of eQVzz/h, for the isotope's tabulated quadrupole moment Q (Stone, IAEA, INDC(NDS)-0833, 2021). A site's number counts its element's sites in the structure's order.", "Our tests had no ²H, and no ¹⁴N in a molecule. Where water or a CH₃, NH₃ or NH₄ group turns, a measured coupling is an average, and can be far smaller.", "The remaining notes are on the crystal's structure and ground state.", "In a crystal of molecules, the gap in r²SCAN+rVV10 was typically 35 to 45% narrower than by G₀W₀ in our tests."], "structure": {"cell": {"a": 5.098, "b": 11.299, "c": 12.571, "alpha": 86.48, "beta": 89, "gamma": 77.21}, "sites": [["N", "2i", 0.207, 0.2691, 0.3577], ["H", "2i", -0.0053, 0.268, 0.855], ["H", "2i", 0.0284, 0.138, 0.4412], ["H", "2i", 0.0381, 0.8404, 0.698], ["H", "2i", 0.0518, 0.4271, 0.6345], ["H", "2i", 0.0858, 0.8135, 0.3848], ["H", "2i", 0.0879, 0.5285, 0.8574], ["H", "2i", 0.0849, 0.1277, 0.1297], ["H", "2i", 0.1189, 0.6313, 0.5554], ["H", "2i", 0.1537, 0.5282, 0.0642], ["H", "2i", 0.1581, 0.62, 0.6953], ["H", "2i", 0.1195, 0.9175, 0.0561], ["H", "2i", 0.1202, 0.9126, 0.1967], ["H", "2i", 0.2196, 0.1781, 0.62], ["H", "2i", 0.2483, 0.4861, 0.4255], ["H", "2i", 0.2484, 0.3229, 0.7815], ["H", "2i", 0.2595, 0.3109, 0.9222], ["H", "2i", 0.3044, 0.9628, 0.3438], ["H", "2i", 0.336, 0.2663, 0.4215], ["H", "2i", 0.3613, 0.0858, 0.0439], ["H", "2i", 0.4244, 0.8648, 0.1251], ["H", "2i", 0.5136, 0.0458, 0.4025], ["Pd", "2i", 0.4274, 0.2889, 0.2227], ["C", "2i", 0.014, 0.6224, 0.6313], ["C", "2i", 0.0377, 0.5384, 0.1382], ["C", "2i", 0.1033, 0.4893, 0.3618], ["C", "2i", 0.1164, 0.1528, 0.3626], ["C", "2i", 0.1247, 0.3328, 0.8536], ["C", "2i", 0.2331, 0.9313, 0.1255], ["C", "2i", 0.2726, 0.0608, 0.1194], ["C", "2i", 0.3561, 0.0513, 0.3433], ["O", "2i", 0.085, 0.129, 0.6294], ["S", "2i", 0.2979, 0.4962, 0.2394], ["S", "2i", 0.4821, 0.9194, 0.7832], ["Cl", "2i", 0.327, 0.6909, 0.9307], ["Cl", "2i", 0.4865, 0.7102, 0.4303]], "relaxed_in": "r²SCAN+rVV10", "starting_structure": "a measured one from the Crystallography Open Database"}, "values": {"sites": {"N": {"Vzz_1e21_V_per_m2": -3.81, "asymmetry": 0.66, "isotope": "14N", "quadrupole_coupling_size_MHz": 1.88, "highest_NQR_line_MHz": 1.72}, "H1": {"Vzz_1e21_V_per_m2": 2.82, "asymmetry": 0.04, "isotope": "2H", "quadrupole_coupling_size_MHz": 0.195, "highest_NQR_line_MHz": 0.148}, "H2": {"Vzz_1e21_V_per_m2": 2.54, "asymmetry": 0.06, "isotope": "2H", "quadrupole_coupling_size_MHz": 0.176, "highest_NQR_line_MHz": 0.135}, "H3": {"Vzz_1e21_V_per_m2": 2.67, "asymmetry": 0.05, "isotope": "2H", "quadrupole_coupling_size_MHz": 0.185, "highest_NQR_line_MHz": 0.141}, "H4": {"Vzz_1e21_V_per_m2": 2.62, "asymmetry": 0.03, "isotope": "2H", "quadrupole_coupling_size_MHz": 0.181, "highest_NQR_line_MHz": 0.137}, "H5": {"Vzz_1e21_V_per_m2": 3.73, "asymmetry": 0.13, "isotope": "2H", "quadrupole_coupling_size_MHz": 0.258, "highest_NQR_line_MHz": 0.202}, "H6": {"Vzz_1e21_V_per_m2": 2.66, "asymmetry": 0.04, "isotope": "2H", "quadrupole_coupling_size_MHz": 0.184, "highest_NQR_line_MHz": 0.14}, "H7": {"Vzz_1e21_V_per_m2": 2.65, "asymmetry": 0.04, "isotope": "2H", "quadrupole_coupling_size_MHz": 0.183, "highest_NQR_line_MHz": 0.139}, "H8": {"Vzz_1e21_V_per_m2": 2.54, "asymmetry": 0.06, "isotope": "2H", "quadrupole_coupling_size_MHz": 0.176, "highest_NQR_line_MHz": 0.135}, "H9": {"Vzz_1e21_V_per_m2": 2.68, "asymmetry": 0.05, "isotope": "2H", "quadrupole_coupling_size_MHz": 0.185, "highest_NQR_line_MHz": 0.141}, "H10": {"Vzz_1e21_V_per_m2": 2.64, "asymmetry": 0.05, "isotope": "2H", "quadrupole_coupling_size_MHz": 0.183, "highest_NQR_line_MHz": 0.139}, "H11": {"Vzz_1e21_V_per_m2": 2.8, "asymmetry": 0.04, "isotope": "2H", "quadrupole_coupling_size_MHz": 0.194, "highest_NQR_line_MHz": 0.147}, "H12": {"Vzz_1e21_V_per_m2": 2.66, "asymmetry": 0.04, "isotope": "2H", "quadrupole_coupling_size_MHz": 0.184, "highest_NQR_line_MHz": 0.14}, "H13": {"Vzz_1e21_V_per_m2": 3.78, "asymmetry": 0.13, "isotope": "2H", "quadrupole_coupling_size_MHz": 0.262, "highest_NQR_line_MHz": 0.204}, "H14": {"Vzz_1e21_V_per_m2": 2.64, "asymmetry": 0.04, "isotope": "2H", "quadrupole_coupling_size_MHz": 0.183, "highest_NQR_line_MHz": 0.139}, "H15": {"Vzz_1e21_V_per_m2": 2.72, "asymmetry": 0.04, "isotope": "2H", "quadrupole_coupling_size_MHz": 0.188, "highest_NQR_line_MHz": 0.143}, "H16": {"Vzz_1e21_V_per_m2": 2.72, "asymmetry": 0.04, "isotope": "2H", "quadrupole_coupling_size_MHz": 0.188, "highest_NQR_line_MHz": 0.143}, "H17": {"Vzz_1e21_V_per_m2": 2.72, "asymmetry": 0.04, "isotope": "2H", "quadrupole_coupling_size_MHz": 0.188, "highest_NQR_line_MHz": 0.143}, "H18": {"Vzz_1e21_V_per_m2": 2.56, "asymmetry": 0.11, "isotope": "2H", "quadrupole_coupling_size_MHz": 0.177, "highest_NQR_line_MHz": 0.137}, "H19": {"Vzz_1e21_V_per_m2": 2.73, "asymmetry": 0.04, "isotope": "2H", "quadrupole_coupling_size_MHz": 0.188, "highest_NQR_line_MHz": 0.143}, "H20": {"Vzz_1e21_V_per_m2": 2.79, "asymmetry": 0.04, "isotope": "2H", "quadrupole_coupling_size_MHz": 0.193, "highest_NQR_line_MHz": 0.146}, "H21": {"Vzz_1e21_V_per_m2": 2.68, "asymmetry": 0.04, "isotope": "2H", "quadrupole_coupling_size_MHz": 0.185, "highest_NQR_line_MHz": 0.141}, "Pd": {"Vzz_1e21_V_per_m2": null}, "C1": {"Vzz_1e21_V_per_m2": 3.04, "asymmetry": 0.34}, "C2": {"Vzz_1e21_V_per_m2": 3.29, "asymmetry": 0.2}, "C3": {"Vzz_1e21_V_per_m2": 2.97, "asymmetry": 0.33}, "C4": {"Vzz_1e21_V_per_m2": 3.09, "asymmetry": 0.4}, "C5": {"Vzz_1e21_V_per_m2": 1.18, "asymmetry": 0.07}, "C6": {"Vzz_1e21_V_per_m2": 1.2, "asymmetry": 0.49}, "C7": {"Vzz_1e21_V_per_m2": 3.07, "asymmetry": 0.23}, "C8": {"Vzz_1e21_V_per_m2": 3.01, "asymmetry": 0.3}, "O": {"Vzz_1e21_V_per_m2": -14.3, "asymmetry": 0.8, "isotope": "17O", "quadrupole_coupling_size_MHz": 8.87, "highest_NQR_line_MHz": 2.43}, "S1": {"Vzz_1e21_V_per_m2": -16.5, "asymmetry": 0.69, "isotope": "33S", "quadrupole_coupling_size_MHz": 27.7, "highest_NQR_line_MHz": 14.9}, "S2": {"Vzz_1e21_V_per_m2": -16.9, "asymmetry": 0.69, "isotope": "33S", "quadrupole_coupling_size_MHz": 28.4, "highest_NQR_line_MHz": 15.3}, "Cl1": {"Vzz_1e21_V_per_m2": 17.7, "asymmetry": 0.17, "Vzz_axis": "towards a neighbouring Pd", "isotope": "35Cl", "quadrupole_coupling_size_MHz": 34.9, "highest_NQR_line_MHz": 17.5}, "Cl2": {"Vzz_1e21_V_per_m2": 1.65, "asymmetry": 0.44, "Vzz_axis": "at 35° to the line to its nearest atom, an H", "isotope": "35Cl", "quadrupole_coupling_size_MHz": 3.26, "highest_NQR_line_MHz": 1.68}}}, "ground_state": {"method": "r²SCAN+rVV10", "program": "dft", "energy_above_hull_meV_per_atom": 93, "magnetic_order": "none"}, "notes_on_the_results": {"notes": ["In 10²¹ V/m², Vzz comes out as −4.04 (asymmetry 0.11) at Pd. That isn't given as a value, since it's what is left of large parts that cancel, on which our codes have disagreed.", "By Löwdin's projections, Cl1's p orbital along the axis of Vzz holds 1.65 electrons, and the two across it 1.95 each on average; Cl2's p orbital along the axis of Vzz holds 1.86 electrons, and the two across it 1.91 each on average. These counts move charge from anions to cations, so they compare only between sites with like neighbours, and to about 0.03 electron. In our tests such counts followed large changes of a gradient, but not always those of about 10%."]}, "run_times": {"this_property": ["r²SCAN+rVV10 single point with electric field gradients (72 atoms, 64 k-points): 34 s on 16 vCPUs (Intel Xeon).", "r²SCAN+rVV10 single point (72 atoms, 64 k-points): 68 s on 16 vCPUs (Intel Xeon).", "Together these used 27 vCPU-minutes."]}}